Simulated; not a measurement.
{"formula": "Ba3RhPt6B2", "space_group": "R-3m", "property": "plasma frequency and Fermi velocity", "method": {"name": "r²SCAN", "program": "The DFT code and BoltzTraP2 26.3.1", "known_error": "In our tests on 28 metals, its plasma frequencies missed the measured ones by 13% in the median and were mostly too high, most of all in the magnets Fe and FeSn, at 1.7 and 2.6 times the measured."}, "notes": ["BoltzTraP2 interpolated the bands from 826 irreducible k-points. The sums over the Fermi surface are at 300 K, without spin–orbit coupling. The plasma frequency is Drude's, unscreened. All electrons are taken to have one mean free path λ, which isn't calculated. Correlations that make electrons heavier are left out."], "values": {"plasma_frequency_eV": 2.89, "rms_fermi_velocity_1e5_m_per_s": 3.77, "resistivity_times_mean_free_path_1e-16_ohm_m2": 25.6, "lowest_plasma_frequency_eV": 2.54, "highest_plasma_frequency_eV": 3.5, "resistivity_times_mean_free_path_along_best_axis_1e-16_ohm_m2": 17.5, "resistivity_times_mean_free_path_along_worst_axis_1e-16_ohm_m2": 33.2}, "structure": {"cell": {"a": 5.686, "c": 23.678}, "sites": [["Ba", "3a", 0, 0, 0], ["Ba", "6c", 0, 0, 0.1444], ["Rh", "3b", 0, 0, 0.5], ["Pt", "18h", 0.1634, 0.8366, 0.3964], ["B", "6c", 0, 0, 0.3301]], "relaxed_in": "r²SCAN", "starting_structure": "a calculated one from the Open Quantum Materials Database"}, "ground_state": {"method": "r²SCAN", "program": "dft", "energy_above_hull_meV_per_atom": 76, "magnetic_order": "none"}, "notes_on_the_results": {"notes": ["The plasma frequency is 2.54 eV in the ab plane and 3.50 along c, with a root mean square of 2.89. On their own k-mesh, these sums have 0.41 states per eV and atom at the Fermi level.", "The resistivity times λ is 33.2 × 10⁻¹⁶ Ω m² in the ab plane and 17.5 along c, with a harmonic mean of 25.6."]}, "run_times": {"this_property": ["r²SCAN single point with band energies (12 atoms, 196 k-points, bands at 40 k-points): 35 s on 4 vCPUs (Intel Xeon).", "r²SCAN single point with band energies, 4 runs (12 atoms, 196 k-points): from 35 s (bands at 132 k-points) to 55 s (bands at 320 k-points) on 16 vCPUs (Intel Xeon), summing to 3.0 min.", "BoltzTraP2, band interpolation and Boltzmann transport, 3 runs (12 atoms): from 2 s (6 bands, 40 irreducible k-points) to 10 s (8 bands, 826 irreducible k-points) on 4 vCPUs (AMD EPYC), summing to 15 s.", "Together these used 51 vCPU-minutes."]}}